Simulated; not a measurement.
{"formula": "Ga7AlP8", "space_group": "F-43m", "property": "elastic stiffness", "method": {"name": "r²SCAN, from the stresses under strains of about 1% with the atoms relaxed, at 0 K", "program": "dft", "known_error": "In our tests of r²SCAN on semiconductors and insulators without moments, the bulk modulus was typically 6% from the measured one (167 crystals), and the shear modulus 4%, mostly too high (57)."}, "notes": ["The constants are the independent ones, in Voigt's notation.", "The first three moduli are a polycrystal's, as Hill's means of Reuss's and Voigt's bounds, and they give the sound speeds and the Debye temperature. The hydrostatic bulk modulus is a single crystal's, in the limit of zero pressure. The minimum conductivity is Cahill's estimate of what vibrations alone would carry in the same solid fully disordered, at high temperature, and isn't the crystal's.", "An elastically stable crystal can still have unstable vibrations.", "The remaining notes are on the crystal's structure and ground state.", "The gap in r²SCAN is typically 20 to 30% too narrow, by our tests."], "values": {"bulk_modulus_GPa": 88.0, "shear_modulus_GPa": 56.9, "young_modulus_GPa": 140, "poisson_ratio": 0.23, "elastically_stable": true, "elastic_constants_GPa": {"C11": 141, "C12": 61.2, "C44": 72.0}, "density_g_per_cm3": 3.9, "hydrostatic_bulk_modulus_GPa": 88.0, "bulk_modulus_bounds_GPa": [88.0, 88.0], "shear_modulus_bounds_GPa": [54.6, 59.2], "universal_anisotropy_index": 0.42, "bulk_over_shear_modulus": 1.54, "young_moduli_along_x_y_z_GPa": [104, 104, 104], "linear_compressibilities_along_x_y_z_per_TPa": [3.79, 3.79, 3.79], "longitudinal_sound_speed_km_per_s": 6.48, "transverse_sound_speed_km_per_s": 3.82, "mean_sound_speed_km_per_s": 4.23, "debye_temperature_K": 462, "minimum_lattice_thermal_conductivity_W_per_m_K": 1.1}, "structure": {"cell": {"a": 10.912}, "sites": [["Ga", "4a", 0, 0, 0], ["Ga", "24g", 0.0001, 0.25, 0.25], ["Al", "4b", 0.5, 0.5, 0.5], ["P", "16e", 0.375, 0.375, 0.375], ["P", "16e", 0.875, 0.875, 0.875]], "relaxed_in": "r²SCAN", "starting_structure": "an ordered model of a disordered alloy, made by putting other elements into a structure from the Materials Project or the Crystallography Open Database and relaxing it with the learned potential PET-OMat"}, "ground_state": {"method": "r²SCAN", "program": "dft", "energy_above_hull_meV_per_atom": 2, "magnetic_order": "none"}, "run_times": {"this_property": ["r²SCAN relaxation in a fixed cell for the elastic constants, 2 runs (16 atoms, 4×4×4 k-mesh, 4 steps): 15 to 16 s each on 16 vCPUs (AMD EPYC)."]}}